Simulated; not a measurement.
{"formula": "Gd4UN5", "space_group": "I4/m", "property": "band gap", "method": {"name": "HSE06, without phonons or spin–orbit coupling", "program": "dft", "known_error": "In our tests HSE06 left no gap in two magnets that are measured to have one of about 1 eV or more."}, "notes": ["The calculation keeps the crystal's symmetry, so it could miss a gap that needs orbitals or charges to order, or atoms to pair.", "The remaining notes are on the crystal's structure and ground state.", "A partly filled 5f shell has several states in r²SCAN, and a calculation can end in one that is up to 0.1 eV per atom above the lowest, with another gap and another ranking of the magnetic orders. In our tests, r²SCAN's volumes for metals with moments on uranium ran from 4% too small to 7% too large. In our tests against measurement, r²SCAN bound U₂N₃ too strongly, by 0.12 to 0.15 eV per atom, though it had UN's formation energy right.", "DFT can miss strong correlation in the 5f bands of uranium, so the real states at the Fermi level may be quite different.", "r²SCAN can give a metal moments that are too large, or that the real one lacks, and can choose the wrong order."], "caution": "The crystal's structure or ground state is in some doubt; see the notes after the results.", "structure": {"cell": {"a": 7.809, "c": 4.966}, "sites": [["Gd", "8h", 0.1997, 0.4015, 0], ["U", "2a", 0, 0, 0], ["N", "2b", 0, 0, 0.5], ["N", "8h", 0.0934, 0.7171, 0]], "relaxed_in": "r²SCAN", "starting_structure": "a guess, made by putting other elements into another crystal's structure, and relaxing or resizing it with learned potentials"}, "values": {"band_gap_eV": 0.0}, "ground_state": {"method": "r²SCAN", "program": "dft", "energy_above_hull_meV_per_atom": 6, "band_gap_eV": 0.0, "band_gap_with_spin_orbit_eV": 0.0, "magnetic_order": "antiferromagnetic", "kind_of_order_is_decided_in_this_method": false}, "notes_on_the_results": {"notes": ["The remaining notes are on the crystal's structure and ground state.", "The ground state's moments on uranium are the spins alone, without the orbital moments that spin–orbit coupling brings. The real moments on uranium, and their order, may be quite different, and in many such metals they vanish.", "The magnetic order is undecided, since the lowest states are too close to rank with confidence."]}, "run_times": {"this_property": ["HSE06 single point with band energies (20 atoms, 81 k-points, bands at 11 k-points, spin-polarised): 58 min on 16 vCPUs (Intel Xeon).", "HSE06 single point with band energies, 2 runs (20 atoms, 81 k-points, bands at 11 k-points, spin-polarised): 21 to 40 min each on 32 vCPUs (Intel Xeon).", "PBEsol+U single point, with its SCF unconverged (20 atoms, 9 k-points, spin-polarised): 2.4 min on 4 vCPUs (Intel Xeon).", "PBEsol+U single point, 3 runs (20 atoms, 9 k-points, spin-polarised): 43 s to 9.0 min each on 4 vCPUs (Intel Xeon), summing to 12 min.", "PBEsol+U search for the lowest filling of the orbitals (20 atoms, 9 k-points, spin-polarised, light settings): 15 min on 4 vCPUs (Intel Xeon).", "HSE06 single point with band energies, with its SCF unconverged, 2 runs (20 atoms, 81 k-points, bands at 11 k-points, spin-polarised): 6.3 to 12 min each on 32 vCPUs (Intel Xeon).", "Together these used 60 vCPU-hours."]}}